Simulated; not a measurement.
{"formula": "La2AgZn4Ga3", "space_group": "P-4m2", "property": "electric field gradients and quadrupole couplings", "method": {"name": "r²SCAN", "program": "dft", "known_error": "In our tests on 74 crystals, 83 quadrupole couplings of various elements lay typically 10% from the measured ones, and within 25% four times in five, though small ones can be far off."}, "notes": ["The gradients are for atoms at rest. Vzz is the tensor's principal value of largest size. A coupling is the size of eQVzz/h, for the isotope's tabulated quadrupole moment Q (Stone, IAEA, INDC(NDS)-0833, 2021). A site's number counts its element's sites in the structure's order.", "At La, Ag, Zn1, Zn2 and Zn3, a coarser mesh of k-points may change the gradient by up to a quarter, or by 0.04 × 10²¹ V/m² where it is small."], "caution": "Some of these results are doubtful; see the notes after them.", "values": {"sites": {"La": {"Vzz_1e21_V_per_m2": 6.27, "asymmetry": 0.54, "isotope": "139La", "quadrupole_coupling_size_MHz": 31.2, "highest_NQR_line_MHz": 6.49}, "Ag": {"Vzz_1e21_V_per_m2": -1.46, "asymmetry": 0.0}, "Zn1": {"Vzz_1e21_V_per_m2": -3.61, "asymmetry": 0.0, "isotope": "67Zn", "quadrupole_coupling_size_MHz": 10.6, "highest_NQR_line_MHz": 3.19}, "Zn2": {"Vzz_1e21_V_per_m2": -2.85, "asymmetry": 0.0, "isotope": "67Zn", "quadrupole_coupling_size_MHz": 8.4, "highest_NQR_line_MHz": 2.52}, "Zn3": {"Vzz_1e21_V_per_m2": 0.41, "asymmetry": 0.86, "isotope": "67Zn", "quadrupole_coupling_size_MHz": 1.21, "highest_NQR_line_MHz": 0.329}, "Ga1": {"Vzz_1e21_V_per_m2": -4.83, "asymmetry": 0.0, "Vzz_axis": "along c", "isotope": "69Ga", "quadrupole_coupling_size_MHz": 20.0, "highest_NQR_line_MHz": 9.99}, "Ga2": {"Vzz_1e21_V_per_m2": 1.6, "asymmetry": 0.1, "Vzz_axis": "along c (towards a neighbouring Zn)", "isotope": "69Ga", "quadrupole_coupling_size_MHz": 6.63, "highest_NQR_line_MHz": 3.32}}}, "structure": {"cell": {"a": 4.335, "c": 10.551}, "sites": [["La", "2g", 0, 0.5, 0.2563], ["Ag", "1a", 0, 0, 0], ["Zn", "1c", 0.5, 0.5, 0.5], ["Zn", "1d", 0, 0, 0.5], ["Zn", "2g", 0, 0.5, 0.8662], ["Ga", "1b", 0.5, 0.5, 0], ["Ga", "2g", 0, 0.5, 0.6319]], "relaxed_in": "r²SCAN", "starting_structure": "a calculated one from the Alexandria database"}, "ground_state": {"method": "r²SCAN", "program": "dft", "energy_above_hull_meV_per_atom": 18, "magnetic_order": "none"}, "notes_on_the_results": {"notes": ["By Löwdin's projections, Ga1's p orbital along the axis of Vzz holds 1.03 electrons, and the two across it 0.99 each on average; Ga2's p orbital along the axis of Vzz holds 1.03 electrons, and the two across it 1.03 each on average. These counts move charge from anions to cations, so they compare only between sites with like neighbours, and to about 0.03 electron. In our tests an imbalance of under 0.2 electron followed the gradient poorly.", "Where the asymmetry is near 1, Vzz's sign and axis say little."]}, "run_times": {"this_property": ["r²SCAN single point with electric field gradients, 2 runs (10 atoms): 23 s (968 k-points) and 27 s (1,960 k-points) on 16 vCPUs (AMD EPYC).", "r²SCAN single point (10 atoms, 432 k-points): 57 s on 4 vCPUs (AMD EPYC).", "Together these used 17 vCPU-minutes."]}}